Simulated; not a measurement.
{"formula": "MnSb4Se7", "space_group": "C2/m", "property": "a calculation that gave no result", "of": {"calculation": "the electrons' response", "settings": {"functional": "hse06"}}, "method": {"name": "the electrons' response in HSE06, for the crystal as relaxed in r²SCAN+rVV10", "program": "dft"}, "notes": ["The remaining notes are on the crystal's structure and ground state.", "A non-collinear magnetic order, of which none was calculated, may be lower.", "Without a U, the gap in r²SCAN+rVV10 of a compound with moments on an open d shell can be several times too narrow.", "With spin–orbit coupling a gap in r²SCAN+rVV10 is usually too narrow, so it needn't be nearer the real one than the gap without.", "r²SCAN+rVV10 can choose the wrong magnetic order, or give one to a crystal that really has none."], "caution": "The crystal's structure or ground state is in some doubt; see the notes after the results.", "structure": {"cell": {"a": 13.26, "b": 4.017, "c": 12.392, "beta": 105.37}, "sites": [["Mn", "2a", 0, 0, 0], ["Sb", "4i", 0.1244, 0, 0.4365], ["Sb", "4i", 0.3277, 0, 0.1554], ["Se", "2d", 0, 0.5, 0.5], ["Se", "4i", 0.0261, 0, 0.8007], ["Se", "4i", 0.2599, 0, 0.6414], ["Se", "4i", 0.3504, 0, 0.9508]], "relaxed_in": "r²SCAN+rVV10", "starting_structure": "a calculated one, made by putting other elements into a structure from the Materials Project or the Crystallography Open Database and relaxing it with the learned potential PET-OMat"}, "ground_state": {"method": "r²SCAN+rVV10", "program": "dft", "energy_above_hull_meV_per_atom": 14, "magnetic_order": "antiferromagnetic"}, "notes_on_the_results": {"notes": ["It was stopped before it finished.", "The remaining notes are on the crystal's structure and ground state.", "The ground state's band edges weren't searched for again with spin–orbit coupling, so its gap with that may be too wide."]}, "run_times": {"this_calculation": ["HSE06 single point (24 atoms, 20 k-points, spin-polarised): 1.7 min on 16 vCPUs (AMD EPYC).", "HSE06 DFPT permittivity and Born charges with their ground state, unfinished (24 atoms, 20 k-points, spin-polarised): 15 h on 32 vCPUs (Intel Xeon).", "Together these used 480 vCPU-hours."]}}